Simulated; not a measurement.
{"material": "ZrO2 with Al on 6.25% of the cation sites, Gd on 6.25% of the cation sites and compensating vacancies on 3.12% of the O sites, stress-free", "wanted": "its permittivity, stiffness and piezoelectric constants", "series": ["ZrO2 with 2 X on cation sites, 2 Gd on cation sites and 2 anion vacancies, in a cell of 32 formula units, stress-free: the element X changes", "ZrO2 with 2 Al on cation sites, 2 X on cation sites and 2 anion vacancies, in a cell of 32 formula units, stress-free: the element X changes", "Fluorite oxides with 2 Al on cation sites, 2 Gd on cation sites and 2 anion vacancies, in a cell of 32 formula units, stress-free: the host changes", "ZrO2 with n Al on cation sites, n Gd on cation sites and n anion vacancies, in a cell of 32 formula units, stress-free: the number n changes"], "method": "Plane-wave PAW DFT in our DFT code, at 0 K, in a neutral periodic cell of 32 formula units, Zr28Al2Gd2O62, with a smooth cutoff centred at 570 eV (510 in HSE06). Structures were searched with the learned potential PET-MAD, and relaxed on the forces of r²SCAN+rVV10. The cations are in one fixed quasi-random arrangement. Vacancies and guest anions are on the lowest sites that a search of each stress-free phase found. The search for the tetragonal phase leans against forms in which Hf and Zr lose their eighth bond, so such a form can lie lower. The cell's edges are relaxed and its angles held, but for the monoclinic one. The 4f shell of Gd is held in the core. Values in r²SCAN, PBEsol, LDA and HSE06 are each relaxed again in that functional, on its own lattice. Gaps are between the last filled and the first empty level on four k-points that include Γ, after a search for lower electronic states. Optical permittivities and Born charges are by perturbation theory, on k-points that our DFT code refines. The ions' harmonic response, the stiffness and the Berry phases are by finite differences on the k-point (¼, ¼, ¼), and in HSE06 on those four points.", "definitions": "Permittivities are relative and at fixed strain, stiffnesses are at fixed field, and piezoelectric constants are the proper ones. All are those of one domain, with no part from moving walls, hopping defects or a change of phase. Axes 1, 2 and 3 are x, y and z, which lie along or near each cell's a, b and c. In the polar phase a is the long axis, and c points along the polarisation as counted from the fluorite structure. The tetragonal phase has a cell like the fluorite's, and its fourfold axis is that of its largest shift, which is usually a. d33f is along c, with the plane across it clamped. A mean is a third of the trace. The effective polar frequency is that at which one vibration with all the Born charges' strength would give the ions' part of the permittivity. The shifts are means along axis 3, for a field or a strain along it, and linearity is tested only there. Coordinations are Hoppe's effective ones.", "known_errors": ["Mean errors of r²SCAN+rVV10 against measurements at room temperature, with marks that were set beforehand: monoclinic and polar fluorites' static permittivity, 17% on 4 values (mark 25%); bulk yttria-stabilised zirconia's static permittivity, 21% on 4 values (mark 20%) and 44% on 1 change with doping, which misses; doped tetragonal and cubic films' static permittivity, 41% on 6 values (mark 25%), which misses; yttria-stabilised zirconia's optical permittivity, 9% on 1 value (mark 10%).", "For HfO2 and its alloys alone, the sizes were off by these amounts: static permittivity −31 to +145% (8 values).", "For ZrO2 and its alloys alone, the sizes were off by these amounts: static permittivity −11 to +27% (6 values); optical permittivity +9% (1 value).", "Laboratories differ by up to about half on these permittivities. Stiffnesses, piezoelectric constants, strained films and uncompensated vacancies weren't checked against measurements.", "Against denser k-meshes, in one or two doped cells, the semilocal permittivities, stiffnesses and e33 moved by 0.2% at most, and the shears' e by under 2%, but the one k-point splits tetragonal HfO2's two equal principal values by up to 6%.", "In 16 polar cells VASP, along our DFT code's patterns of shifts, differed on average by 2.9% in the ions' part of ε33, 3.7% in e33 and 0.6% in C33.", "In 3 doped hafnias, the standard deviation between two or three quasi-random arrangements was 0 to 2% in the monoclinic phase's mean static permittivity, 1 to 5% in the polar one's, 18 to 39% in the tetragonal one's and 7 to 43% in e33.", "In 5 doped zirconias, the standard deviation between two or three quasi-random arrangements was 0 to 1% in the monoclinic phase's mean static permittivity, 1 to 10% in the polar one's, 2 to 7% in the tetragonal one's and 3 to 32% in e33."], "doubts": ["Some of these results are doubtful; see the notes after them."], "phases": {"polar orthorhombic (Pca2₁)": {"mean_static_permittivity": {"r²SCAN+rVV10": 25.5, "r²SCAN": 26.5, "PBEsol": 26.6, "LDA": 25.2, "HSE06": 25.9}, "static_permittivity_11_22_33": {"r²SCAN+rVV10": [20.0, 27.2, 29.2], "r²SCAN": [20.5, 28.8, 30.4], "PBEsol": [21.2, 28.9, 29.8], "LDA": [20.0, 26.9, 28.7], "HSE06": [19.9, 28.0, 29.8]}, "mean_optical_permittivity": {"r²SCAN+rVV10": 4.85, "r²SCAN": 4.82, "PBEsol": 5.28, "LDA": 5.27, "HSE06": 4.49}, "e33_C_per_m2": {"r²SCAN+rVV10": -2.04, "r²SCAN": -1.9, "PBEsol": -1.96, "LDA": -2.28, "HSE06": -1.87}, "e31_C_per_m2": {"r²SCAN+rVV10": -1.66, "r²SCAN": -1.9, "PBEsol": -1.57, "LDA": -1.2, "HSE06": -2.1}, "e32_C_per_m2": {"r²SCAN+rVV10": -1.66, "r²SCAN": -1.69, "PBEsol": -1.59, "LDA": -1.58, "HSE06": -1.71}, "e15_C_per_m2": {"r²SCAN+rVV10": -0.2, "r²SCAN": -0.26, "PBEsol": -0.2, "LDA": -0.11, "HSE06": -0.29}, "e24_C_per_m2": {"r²SCAN+rVV10": 0.81, "r²SCAN": 0.84, "PBEsol": 0.83, "LDA": 0.87, "HSE06": 0.76}, "d33_pm_per_V": {"r²SCAN+rVV10": -4.7, "r²SCAN": -3.9, "PBEsol": -4.7, "LDA": -6.3, "HSE06": -3.5}, "d31_pm_per_V": {"r²SCAN+rVV10": -3.5, "r²SCAN": -5.1, "PBEsol": -3.2, "LDA": -0.9, "HSE06": -6.5}, "d32_pm_per_V": {"r²SCAN+rVV10": -1.9, "r²SCAN": -1.9, "PBEsol": -1.9, "LDA": -1.9, "HSE06": -1.8}, "d15_pm_per_V": {"r²SCAN+rVV10": -4.0, "r²SCAN": -5.8, "PBEsol": -4.2, "LDA": -2.3, "HSE06": -7.4}, "d24_pm_per_V": {"r²SCAN+rVV10": 11.0, "r²SCAN": 11.7, "PBEsol": 11.9, "LDA": 12.1, "HSE06": 10.2}, "d33f_pm_per_V": {"r²SCAN+rVV10": -6.27, "r²SCAN": -5.71, "PBEsol": -6.2, "LDA": -7.19, "HSE06": -5.45}, "C11_C22_C33_GPa": {"r²SCAN+rVV10": [300, 359, 337], "r²SCAN": [278, 354, 339], "PBEsol": [293, 346, 325], "LDA": [324, 366, 334], "HSE06": [266, 362, 347]}, "C23_C13_C12_GPa": {"r²SCAN+rVV10": [121, 100, 131], "r²SCAN": [119, 90, 118], "PBEsol": [119, 100, 129], "LDA": [127, 116, 148], "HSE06": [119, 82, 111]}, "C44_C55_C66_GPa": {"r²SCAN+rVV10": [72, 53, 97], "r²SCAN": [70, 46, 91], "PBEsol": [68, 51, 93], "LDA": [71, 58, 102], "HSE06": [73, 41, 90]}, "Hill_bulk_and_shear_moduli_GPa": {"r²SCAN+rVV10": [187, 84], "r²SCAN": [178, 80], "PBEsol": [183, 80], "LDA": [199, 85], "HSE06": [174, 79]}, "gap_eV": {"r²SCAN+rVV10": 3.79, "r²SCAN": 3.89, "PBEsol": 3.39, "LDA": 3.32, "HSE06": 5.04}, "lattice_constants_A": {"r²SCAN+rVV10": [5.284, 5.075, 5.093], "r²SCAN": [5.304, 5.086, 5.108], "PBEsol": [5.27, 5.065, 5.083], "LDA": [5.219, 5.031, 5.042], "HSE06": [5.292, 5.071, 5.096]}, "what_explains_them_in_r²SCAN+rVV10": {"volume_per_cation_site_A3": 34.15, "density_g_per_cm3": 5.949, "by_element": {"Al": {"coordination": 5.3, "bond_A": 1.918, "bader_charge_e": 2.59, "mean_born_charge_e": 3.29, "shift_against_O_pm_per_MV_per_cm": 0.64, "shift_against_O_pm_per_percent_of_strain": -0.94}, "Zr": {"coordination": 6.4, "bond_A": 2.133, "bader_charge_e": 2.68, "mean_born_charge_e": 5.29, "shift_against_O_pm_per_MV_per_cm": 1.12, "shift_against_O_pm_per_percent_of_strain": -1.43}, "Gd": {"coordination": 6.2, "bond_A": 2.283, "bader_charge_e": 2.19, "mean_born_charge_e": 4.05, "shift_against_O_pm_per_MV_per_cm": 1.0, "shift_against_O_pm_per_percent_of_strain": -1.53}, "O": {"coordination": 3.2, "bond_A": 2.12, "bader_charge_e": -1.36, "mean_born_charge_e": -2.63}}, "largest_shear_stress_that_the_held_shape_leaves_GPa": 1.2, "anions'_mean_polar_shift_A": 0.233, "vacancies'_and_guest_anions'_sites": [{"what": "anion vacancy", "bonded_sites": ["Al", "Zr", "Zr"], "nearest_dopant_A": 2.0, "nearest_vacancy_A": 2.8}, {"what": "anion vacancy", "bonded_sites": ["Al", "Gd", "Zr", "Zr"], "nearest_dopant_A": 2.2, "nearest_vacancy_A": 2.8}], "effective_polar_frequency_per_cm": 291, "ions'_part_of_the_permittivity_33": {"linear": 24.4, "between fields of ±1 MV/cm": 24.5}, "with_the_ions_clamped": {"e33_C_per_m2": 0.57, "C33_GPa": 409}, "ions'_part_of_e33_C_per_m2": {"linear": -2.61, "between strains of ±0.5%": -2.61}}}, "tetragonal (P4₂/nmc)": {"mean_static_permittivity": {"r²SCAN+rVV10": 32.7, "r²SCAN": 34.3, "PBEsol": 35.2, "LDA": 32.6, "HSE06": 33.5}, "static_permittivity's_principal_values": {"r²SCAN+rVV10": [28.3, 30.3, 39.4], "r²SCAN": [28.7, 31.6, 42.5], "PBEsol": [30.1, 32.2, 43.3], "LDA": [28.6, 31.5, 37.9], "HSE06": [28.2, 30.7, 41.4]}, "mean_optical_permittivity": {"r²SCAN+rVV10": 4.93, "r²SCAN": 4.9, "PBEsol": 5.37, "LDA": 5.37, "HSE06": 4.58}, "Hill_bulk_and_shear_moduli_GPa": {"r²SCAN+rVV10": [193, 65]}, "gap_eV": {"r²SCAN+rVV10": 4.38, "r²SCAN": 4.37, "PBEsol": 3.89, "LDA": 3.9, "HSE06": 5.55}, "lattice_constants_A": {"r²SCAN+rVV10": [5.134, 5.123, 5.08], "r²SCAN": [5.155, 5.136, 5.09], "PBEsol": [5.119, 5.108, 5.069], "LDA": [5.062, 5.067, 5.034], "HSE06": [5.137, 5.119, 5.074]}, "share_of_Hf_and_Zr_with_eight_bonds_of_those_that_vacancies_allow": {"r²SCAN+rVV10": 0.86, "r²SCAN": 0.86, "PBEsol": 0.86, "LDA": 0.9, "HSE06": 0.81}, "what_explains_them_in_r²SCAN+rVV10": {"volume_per_cation_site_A3": 33.41, "density_g_per_cm3": 6.08, "by_element": {"Al": {"coordination": 4.0, "bond_A": 1.836, "bader_charge_e": 2.58, "mean_born_charge_e": 3.17, "shift_against_O_pm_per_MV_per_cm": 1.1}, "Zr": {"coordination": 6.7, "bond_A": 2.15, "bader_charge_e": 2.69, "mean_born_charge_e": 5.35, "shift_against_O_pm_per_MV_per_cm": 1.43}, "Gd": {"coordination": 7.8, "bond_A": 2.363, "bader_charge_e": 2.23, "mean_born_charge_e": 4.06, "shift_against_O_pm_per_MV_per_cm": 0.91}, "O": {"coordination": 3.2, "bond_A": 2.128, "bader_charge_e": -1.37, "mean_born_charge_e": -2.65}}, "largest_shear_stress_that_the_held_shape_leaves_GPa": 0.9, "anions'_mean_tetragonal_shift_along_a_b_c_A": [0.19, 0.14, 0.09], "vacancies'_and_guest_anions'_sites": [{"what": "anion vacancy", "bonded_sites": ["Al", "Zr", "Zr", "Zr"], "nearest_dopant_A": 2.4, "nearest_vacancy_A": 5.7}, {"what": "anion vacancy", "bonded_sites": ["Zr", "Zr", "Zr", "Zr"], "nearest_dopant_A": 4.1, "nearest_vacancy_A": 5.7}], "effective_polar_frequency_per_cm": 253, "ions'_part_of_the_permittivity_33": {"linear": 34.2, "between fields of ±1 MV/cm": 34.6}}}, "monoclinic (P2₁/c)": {"mean_static_permittivity": {"r²SCAN+rVV10": 19.7, "r²SCAN": 19.8, "PBEsol": 20.5, "LDA": 19.2, "HSE06": 19.1}, "static_permittivity's_principal_values": {"r²SCAN+rVV10": [17.3, 20.3, 21.4], "r²SCAN": [17.6, 20.2, 21.8], "PBEsol": [18.2, 20.8, 22.7], "LDA": [16.7, 19.9, 20.9], "HSE06": [16.7, 19.5, 21.1]}, "mean_optical_permittivity": {"r²SCAN+rVV10": 4.71, "r²SCAN": 4.66, "PBEsol": 5.09, "LDA": 5.1, "HSE06": 4.34}, "Hill_bulk_and_shear_moduli_GPa": {"r²SCAN+rVV10": [147, 81]}, "gap_eV": {"r²SCAN+rVV10": 3.88, "r²SCAN": 3.93, "PBEsol": 3.45, "LDA": 3.42, "HSE06": 5.14}, "lattice_constants_A": {"r²SCAN+rVV10": [5.302, 5.133, 5.212], "r²SCAN": [5.36, 5.168, 5.191], "PBEsol": [5.311, 5.136, 5.192], "LDA": [5.245, 5.085, 5.166], "HSE06": [5.359, 5.164, 5.166]}, "what_explains_them_in_r²SCAN+rVV10": {"angles_deg": [90.0, 90.0, 98.8], "volume_per_cation_site_A3": 35.04, "density_g_per_cm3": 5.797, "by_element": {"Al": {"coordination": 5.2, "bond_A": 1.92, "bader_charge_e": 2.59, "mean_born_charge_e": 3.35, "shift_against_O_pm_per_MV_per_cm": 0.74}, "Zr": {"coordination": 6.5, "bond_A": 2.133, "bader_charge_e": 2.67, "mean_born_charge_e": 5.21, "shift_against_O_pm_per_MV_per_cm": 0.6}, "Gd": {"coordination": 6.8, "bond_A": 2.303, "bader_charge_e": 2.2, "mean_born_charge_e": 3.97, "shift_against_O_pm_per_MV_per_cm": 0.48}, "O": {"coordination": 3.3, "bond_A": 2.121, "bader_charge_e": -1.36, "mean_born_charge_e": -2.59}}, "largest_shear_stress_that_the_held_shape_leaves_GPa": 0.2, "vacancies'_and_guest_anions'_sites": [{"what": "anion vacancy", "bonded_sites": ["Al", "Zr", "Zr"], "nearest_dopant_A": 2.1, "nearest_vacancy_A": 2.8}, {"what": "anion vacancy", "bonded_sites": ["Al", "Zr", "Zr"], "nearest_dopant_A": 2.0, "nearest_vacancy_A": 2.8}], "effective_polar_frequency_per_cm": 336, "ions'_part_of_the_permittivity_33": {"linear": 15.5, "between fields of ±1 MV/cm": 15.6}}}}, "changes": {"from": "ZrO2, stress-free", "the polar phase's mean static permittivity": {"r²SCAN+rVV10": 0.5, "r²SCAN": 0.7, "PBEsol": 0.2, "LDA": 0.7, "HSE06": 1.1, "methods_agree_on_the_sign": "too close to tell"}, "the polar phase's e33, in C/m²": {"r²SCAN+rVV10": -0.38, "r²SCAN": -0.42, "PBEsol": -0.4, "LDA": -0.5, "HSE06": -0.46, "methods_agree_on_the_sign": "yes"}, "the polar phase's d33 with its plane clamped, in pm/V": {"r²SCAN+rVV10": -1.84, "r²SCAN": -1.81, "PBEsol": -1.91, "LDA": -2.43, "HSE06": -1.89, "methods_agree_on_the_sign": "yes"}, "the tetragonal phase's mean static permittivity": {"r²SCAN+rVV10": -16.0, "r²SCAN": -22.5, "PBEsol": -16.3, "LDA": -7.6, "HSE06": -18.8, "methods_agree_on_the_sign": "yes"}, "the monoclinic phase's mean static permittivity": {"r²SCAN+rVV10": -0.1, "r²SCAN": -0.3, "PBEsol": -0.1, "LDA": -0.3, "HSE06": -0.1, "methods_agree_on_the_sign": "too close to tell"}}, "r²SCAN+rVV10_structure_of_the_polar_phase": {"cell_A": [[10.568, 0.0, 0.0], [0.0, 10.151, 0.0], [0.0, 0.0, 10.186]], "fractional_positions": {"Al": "0.9708 0.0065 0.9827; 0.4445 0.4713 0.4768", "Zr": "0.9905 0.9911 0.5033; 0.0176 0.7660 0.7610; 0.0230 0.7647 0.2446; 0.9899 0.4896 0.9992; 0.9845 0.4910 0.4937; 0.0145 0.2609 0.7521; 0.0147 0.2488 0.2390; 0.7645 0.9957 0.7488; 0.7763 0.9946 0.2396; 0.7409 0.7633 0.9981; 0.7523 0.7676 0.4895; 0.7723 0.5020 0.2459; 0.7366 0.2609 0.9996; 0.7413 0.2469 0.4861; 0.4885 0.9959 0.0144; 0.4867 0.9853 0.5068; 0.5089 0.7714 0.7733; 0.5171 0.7495 0.2552; 0.4860 0.4929 0.0016; 0.5045 0.2466 0.7546; 0.2591 0.9923 0.7596; 0.2715 0.9855 0.2613; 0.2371 0.7593 0.0051; 0.2357 0.7515 0.5093; 0.2715 0.4932 0.7466; 0.2574 0.4941 0.2433; 0.2354 0.2512 0.9999; 0.2309 0.2504 0.5009", "Gd": "0.7674 0.4981 0.7514; 0.5081 0.2621 0.2574", "O": "0.8628 0.8670 0.8734; 0.8914 0.8533 0.6227; 0.8735 0.8600 0.3663; 0.9075 0.8751 0.1155; 0.9342 0.6032 0.8344; 0.8073 0.5927 0.5574; 0.9360 0.5983 0.3224; 0.8265 0.6020 0.0767; 0.8745 0.3523 0.8778; 0.8827 0.3506 0.6161; 0.8563 0.3629 0.3671; 0.8876 0.3615 0.1230; 0.9325 0.0917 0.8201; 0.8153 0.0792 0.5686; 0.9337 0.0960 0.3312; 0.8266 0.0973 0.0664; 0.6135 0.9092 0.8786; 0.6321 0.8601 0.6265; 0.6201 0.8930 0.3776; 0.6461 0.8910 0.1269; 0.6737 0.6744 0.8274; 0.6826 0.6581 0.3287; 0.5719 0.6599 0.0735; 0.6067 0.3895 0.8659; 0.6002 0.3922 0.4485; 0.6399 0.4021 0.1274; 0.6851 0.1639 0.8177; 0.5766 0.1509 0.5846; 0.6920 0.1584 0.3187; 0.5774 0.1590 0.0674; 0.3652 0.8637 0.8868; 0.3847 0.8573 0.6367; 0.3704 0.8437 0.3858; 0.3977 0.8608 0.1353; 0.4320 0.5970 0.8276; 0.3480 0.5945 0.5692; 0.4406 0.5774 0.3240; 0.3253 0.5999 0.0795; 0.3608 0.3586 0.8707; 0.3997 0.3625 0.6216; 0.3448 0.3643 0.3778; 0.3790 0.3642 0.1165; 0.4244 0.0947 0.8388; 0.3216 0.0948 0.5874; 0.4302 0.0811 0.3429; 0.3254 0.0974 0.0895; 0.1062 0.9031 0.8933; 0.1368 0.8924 0.6336; 0.1205 0.8902 0.3843; 0.1579 0.8754 0.1420; 0.1879 0.6668 0.8198; 0.0718 0.6511 0.5807; 0.1849 0.6525 0.3351; 0.0791 0.6479 0.0810; 0.1178 0.3999 0.8700; 0.1410 0.3922 0.6202; 0.1025 0.3860 0.3685; 0.1355 0.3837 0.1200; 0.1818 0.1629 0.8200; 0.0668 0.1560 0.5761; 0.1816 0.1530 0.3261; 0.0681 0.1421 0.0646"}}, "notes_on_the_results": {"doubts": ["Of two searches for the stress-free polar phase, before any neutral vacancy was added, the less distorted cell was kept, which lay 14% of the way to another phase or variant. The other, at 27%, was 7 meV per formula unit lower in r²SCAN+rVV10."]}, "run_times": ["one phase's search with PET-MAD, and its r²SCAN+rVV10 relaxations in our DFT code, 6 runs (94 atoms): 1,002 to 8,269 s each on 8 vCPUs (AMD EPYC).", "r²SCAN+rVV10 relaxations and responses to fields and strains, for 3 phases, in our DFT code (94 atoms): 2,854 s on 16 vCPUs (AMD EPYC).", "the phases relaxed again in r²SCAN, in our DFT code, with steps from PET-MAD (94 atoms): 249 s on 8 vCPUs (AMD EPYC).", "r²SCAN relaxations and responses to fields and strains, for 3 phases, in our DFT code (94 atoms): 2,108 s on 16 vCPUs (Intel Xeon).", "the phases relaxed again in PBEsol, in our DFT code, with steps from PET-MAD (94 atoms): 148 s on 8 vCPUs (AMD EPYC).", "PBEsol relaxations and responses to fields and strains, for 3 phases, in our DFT code (94 atoms): 1,282 s on 16 vCPUs (AMD EPYC).", "the phases relaxed again in LDA, in our DFT code, with steps from PET-MAD (94 atoms): 99 s on 8 vCPUs (AMD EPYC).", "LDA relaxations and responses to fields and strains, for 3 phases, in our DFT code (94 atoms): 953 s on 16 vCPUs (AMD EPYC).", "HSE06 relaxations and responses to fields and strains, for 3 phases, in our DFT code (94 atoms): 363 s on one H200."]}